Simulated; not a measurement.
{"formula": "La2MgZn2", "space_group": "Cmmm", "property": "magnetic moments under pressure", "method": {"name": "r²SCAN, from cells of slightly less and more volume with the shape and atoms relaxed, at 0 K", "program": "dft", "known_error": "In our tests of r²SCAN on three strongly magnetic metals, the net moment's fall with pressure was within 12% of the measured one in two of them, but three times too small in YFe₂, and in 29 crystals whose d ln m/d ln V was 1 or more, another meta-GGA found no magnetic order in half, and typically differed by a factor of two in the rest."}, "caution": "The crystal's structure or ground state is in some doubt; see the notes after the results.", "structure": {"cell": {"a": 4.6, "b": 15.374, "c": 3.744}, "sites": [["La", "4i", 0, 0.1291, 0], ["Mg", "2c", 0.5, 0, 0.5], ["Zn", "4j", 0, 0.2962, 0.5]], "relaxed_in": "r²SCAN", "starting_structure": "a calculated one from the Alexandria database"}, "values": {"log_moment_slope_with_log_volume": 5.6, "hydrostatic_bulk_modulus_GPa": 35.5}, "ground_state": {"method": "r²SCAN", "program": "dft", "energy_above_hull_meV_per_atom": 33, "magnetic_order": "ferromagnetic"}, "notes_on_the_results": {"notes": ["With 2% less and more volume (steps of 0.02 in ln V), and the shape and atoms relaxed, in the same magnetic order, the pressure changes by +0.75 and −0.67 GPa, which is a bulk modulus of 35.5 GPa. Each 1% of volume changes a by 0.01%, b by 0.12% and c by 0.87%.", "The integral of the spin density's size, which is 0.22 μB per atom, changes by −10.28% when squeezed and by +12.11% when stretched, so d ln m/d ln V is 5.60. The net moment changes by −0.116 and +0.136 μB per formula unit.", "The remaining notes are on the crystal's structure and ground state.", "DFT often gives a metal weak moments that the real one lacks, so this one's may not be real."]}, "run_times": {"this_property": ["r²SCAN relaxation in a fixed cell, 8 runs (5 atoms, 672 k-points, spin-polarised): from 16 s (2 steps) to 29 s (3 steps) on 16 vCPUs (AMD EPYC), summing to 3.0 min."]}}